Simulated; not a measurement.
{"formula": "C18H4F4N4S4", "space_group": "P-1", "property": "Bader charges", "method": {"name": "r²SCAN+rVV10, with Bader's analysis of the density", "program": "our DFT code", "known_error": "In our tests on over 100 crystals, our DFT code's and VASP's mean charges of an element differed by 0.01 e in the median, and by about 0.3 e at most, in perchlorates, where our DFT code's match a calculation with all the electrons."}, "notes": ["Sites are numbered by element in the order of the structure's list, and are given only where an element's atoms differ by 0.05 e or more.", "A Bader charge is not an oxidation state: in a salt it's usually smaller, and in an alloy it also counts how the atoms share the space.", "Our own script averages the atoms' charges, and gives any maximum of the density on a bond between two like atoms of a non-metal or metalloid to those atoms."], "caution": "The crystal's structure or ground state is in some doubt; see the notes after the results.", "structure": {"cell": {"a": 4.291, "b": 6.5, "c": 14.861, "alpha": 82.45, "beta": 91.92, "gamma": 77.38}, "sites": [["C", "2i", 0.0483, 0.0135, 0.1245], ["C", "2i", 0.0619, 0.6133, 0.8581], ["C", "2i", 0.0882, 0.2217, 0.0992], ["C", "2i", 0.0853, 0.469, 0.4648], ["C", "2i", 0.1401, 0.0327, 0.8068], ["C", "2i", 0.2546, 0.6554, 0.7863], ["C", "2i", 0.2909, 0.8676, 0.76], ["C", "2i", 0.3998, 0.2434, 0.3526], ["C", "2i", 0.4307, 0.4576, 0.3254], ["H", "2i", 0.0303, 0.4538, 0.8793], ["H", "2i", 0.177, 0.1918, 0.7873], ["N", "2i", 0.4011, 0.4929, 0.7421], ["N", "2i", 0.4685, 0.9144, 0.6891], ["S", "2i", 0.179, 0.2026, 0.4471], ["S", "2i", 0.229, 0.6492, 0.3881], ["F", "2i", 0.2032, 0.8611, 0.0794], ["F", "2i", 0.2801, 0.2541, 0.0324]], "relaxed_in": "r²SCAN+rVV10", "starting_structure": "a measured one from the Crystallography Open Database"}, "values": {"mean_charges_e": {"C": 0.34, "H": 0.13, "N": -1.27, "S": 0.29, "F": -0.68}, "charges_of_unlike_sites_e": {"C1": 0.55, "C2": 0.05, "C3": 0.55, "C4": -0.3, "C5": 0.04, "C6": 0.51, "C7": 0.52, "C8": 0.56, "C9": 0.55}, "mean_basin_volumes_Å3": {"C": 8.8, "H": 5.6, "N": 15.6, "S": 23.0, "F": 15.5}}, "ground_state": {"method": "r²SCAN+rVV10", "program": "our DFT code", "energy_above_hull_meV_per_atom": 302, "magnetic_order": "none"}, "notes_on_the_results": {"notes": ["The remaining notes are on the crystal's structure and ground state.", "Its cell's a ends 11% longer than in the measured structure from which it began, which is beyond the usual error.", "In our tests on crystals of molecules, so narrow a gap in r²SCAN+rVV10 was typically 25 to 40% narrower than HSE06's, which may itself be too narrow."]}, "run_times": {"this_property": ["Our DFT code, r²SCAN+rVV10 single point with Bader charges (34 atoms, 108 k-points): 26 s on 16 vCPUs (AMD EPYC)."]}}